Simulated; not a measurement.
{"formula": "TlCdRhCl6", "space_group": "P312", "property": "band gap", "method": {"name": "HSE06, without phonons or spin–orbit coupling, but for the values that name the coupling", "program": "dft", "known_error": "In our tests on 13 compounds of Ru, Rh or Os without moments, to which it gave under 2.3 eV, HSE06's gap was always wider than the measured one, by 0.35 eV on average."}, "notes": ["If this gap lies between the filled and the empty d levels of Rh, excitations within that shell can absorb light far below it.", "HSE06's band edges were sought on its k-mesh, at points where the ground state's bands lie at or near their edges, and where its own levels pointed to a narrower gap. So a place that symmetry doesn't fix is usually taken from those bands, and is only rough.", "The change that spin–orbit coupling makes to the gap is from HSE06 made self-consistent with it.", "In our tests on five halides of Tl or Pb, HSE06's gap with the coupling was 0.4 to 1.0 eV narrower than the measured one.", "Coordinates of k are in the reciprocal axes of the conventional cell."], "structure": {"cell": {"a": 6.478, "c": 6.821}, "sites": [["Tl", "1a", 0, 0, 0], ["Cd", "1d", "1/3", "2/3", 0.5], ["Rh", "1f", "2/3", "1/3", 0.5], ["Cl", "6l", 0.3799, 0.0326, 0.7016]], "relaxed_in": "r²SCAN+rVV10", "starting_structure": "a calculated one from the Alexandria database"}, "values": {"band_gap_eV": 2.98, "gap_type": "indirect", "valence_top_at": "near k = (0.33, 0.29, 0.17)", "conduction_bottom_at": "near k = (0.66, −0.32, 0.39)", "least_direct_gap_eV": 3.25, "least_direct_gap_at": "near k = (0.33, 0.29, 0.5)", "band_gap_with_spin_orbit_eV": 2.87, "least_direct_gap_with_spin_orbit_eV": 3.15}, "ground_state": {"method": "r²SCAN+rVV10", "program": "dft", "energy_above_hull_meV_per_atom": 44, "band_gap_eV": 1.85, "band_gap_with_spin_orbit_eV": 1.73, "magnetic_order": "none"}, "run_times": {"this_property": ["HSE06 single point with band energies, 2 runs (9 atoms, bands at 5 k-points): 40 s (4×4×4 k-mesh) and 51 s (3×3×3 k-mesh) on 16 vCPUs (Intel Xeon).", "HSE06+SOC single point with band energies (9 atoms, 3×3×3 k-mesh, bands at 5 k-points): 2.4 min on 16 vCPUs (AMD EPYC).", "Together these used 62 vCPU-minutes."]}}